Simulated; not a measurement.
{"formula": "SnSbSe2", "space_group": "P2_1/m", "property": "band gap", "method": {"name": "HSE06, without phonons or spin–orbit coupling, but for the values that name the coupling", "program": "dft", "known_error": "In our tests HSE06 closed several narrow gaps, of up to 0.3 eV, and an optical one of 0.75 eV. A zero can also be false where the real crystal has a lower symmetry."}, "notes": ["The calculation keeps the crystal's symmetry, so it could miss a gap that needs orbitals or charges to order, or atoms to pair."], "values": {"band_gap_eV": 0.0, "band_gap_with_spin_orbit_eV": 0.0}, "structure": {"cell": {"a": 4.987, "b": 4.081, "c": 11.06, "beta": 92.6}, "sites": [["Sn", "2e", 0.2072, 0.25, 0.0793], ["Sb", "2e", 0.3214, 0.25, 0.563], ["Se", "2e", 0.0589, 0.25, 0.3563], ["Se", "2e", 0.456, 0.25, 0.8531]], "relaxed_in": "r²SCAN+rVV10", "starting_structure": "a calculated one from the Alexandria database"}, "ground_state": {"method": "r²SCAN+rVV10", "program": "dft", "energy_above_hull_meV_per_atom": 90, "band_gap_eV": 0.0, "band_gap_with_spin_orbit_eV": 0.0, "magnetic_order": "none"}, "notes_on_the_results": {"notes": ["When HSE06 is made self-consistent with spin–orbit coupling, there is still no gap."]}, "run_times": {"this_property": ["HSE06 single point with band energies (8 atoms, 72 k-points, bands at 7 k-points): 29 s on 16 vCPUs (AMD EPYC).", "r²SCAN+SOC single point with band energies (8 atoms, 120 k-points, with a search for the band edges over many further k-points): 20 s on 16 vCPUs (AMD EPYC).", "HSE06+SOC single point with band energies (8 atoms, 72 k-points, bands at 1 k-point): 2.0 min on 32 vCPUs (AMD EPYC).", "r²SCAN single point (8 atoms, 40 k-points): 7 s on 4 vCPUs (AMD EPYC).", "r²SCAN single point (8 atoms, 384 k-points): 10 s on 16 vCPUs (AMD EPYC).", "r²SCAN single point with band energies (8 atoms, 192 k-points, bands at 283 k-points): 14 s on 16 vCPUs (AMD EPYC).", "Together these used 85 vCPU-minutes."]}}